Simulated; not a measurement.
{"formula": "AgMg2InSe4", "space_group": "I-42m", "property": "point defect", "of": {"defect": "Al on Mg's site"}, "method": {"name": "DD-RSH-CAM supercell at one k-point, with the atoms held where r²SCAN+rVV10 left them after a search in PBEsol, and corrected for its size", "program": "VASP 6.6.1, with our DFT code for the band gap and the permittivities, and pydefect 0.10.1 for the correction", "known_error": "Seventeen donors' levels were 0.19 eV from measured ones on average, but the six deeper than 0.1 eV were 0.4 off and the worst 1.7."}, "notes": ["Charges from +1 to −1 were calculated, in a supercell of 48 atoms whose images lie 11.2 Å apart. There, at one mean-value k-point, away from Γ, VASP relaxed nine defect structures with PBEsol, and then, with r²SCAN+rVV10, the best at each charge that the defect held. A relaxation stops, often at its first step in the second functional, once it is predicted to gain under 4 meV more in the first or 8 meV in the second, and that gain is counted. One that runs out of steps may have up to 50 meV left. The size correction (after Kumagai and Oba) uses a static permittivity of 8.0 to 8.3 by axis.", "Only the nearest neighbours are listed, so longer bonds may be left out.", "A shallow level's depth isn't the hybrid's own, since the model takes its mass and permittivity from the study in r²SCAN.", "The remaining notes are on the crystal's structure and ground state.", "r²SCAN+rVV10 puts Cu's and Ag's filled d levels too high, so such a compound's gap is typically 0.6 to 1.1 eV too narrow, and can close."], "structure": {"cell": {"a": 6.051, "c": 11.708}, "sites": [["Ag", "2a", 0, 0, 0], ["Mg", "4d", 0, 0.5, 0.25], ["In", "2b", 0, 0, 0.5], ["Se", "8i", 0.2457, 0.2457, 0.371]], "relaxed_in": "r²SCAN+rVV10", "starting_structure": "a calculated one from the Alexandria database"}, "values": {"host_band_gap_eV": 2.89, "stable_charges": [1, 0], "transition_levels": [{"charges": "+1/0", "above_valence_band_eV": 2.85, "below_conduction_band_eV": 0.04, "kind": "shallow donor"}]}, "ground_state": {"method": "r²SCAN+rVV10", "program": "our DFT code", "energy_above_hull_meV_per_atom": 17, "magnetic_order": "none"}, "notes_on_the_results": {"notes": ["VASP then ran DD-RSH-CAM on three of the defect's structures and on the perfect cell, with the atoms held. Those are the states that were stable in r²SCAN or might become so, and the hybrid hasn't tested any other charge. The valence-band top is the perfect cell's highest level, moved by r²SCAN's step from its k-point to the true top, and the gap of 2.9 eV is DD-RSH-CAM's by our DFT code. DD-RSH-CAM's share of exact exchange falls from 100% at short range to 18% at long range, which is the inverse of the crystal's electronic permittivity, and is half way between at 0.4 Å.", "As the Fermi level rises through the gap, the defect's charge goes from +1 to 0. (+1/0) is shallow: no deeper state of its electron was found, and a hydrogen-like model with a calculated band mass of 0.18 free-electron masses binds it by roughly 0.037 eV. No negative state was found to be stable in the gap (though the crossing (+1/−1) lies only 0.27 eV inside the conduction band).", "Counting from the valence-band top, the study from r²SCAN+rVV10's energies, in HSE06's gap of 2.2 eV, has (+1/0) shallow, about 0.037 eV from the conduction-band bottom by a hydrogen-like model.", "At a charge of +1, it has 4 Se at 2.42 Å, where Mg had 4 Se at 2.57 Å.", "At a charge of −1 the extra electrons spread widely from each of the search's usual starting structures that settled in PBEsol, whose conduction band lies too low. So three distorted starting structures were relaxed again at a k-point where that band lies 0.46 eV higher. The lowest structure that kept those electrons localised was relaxed in r²SCAN+rVV10 at the usual k-point, and kept them there too."]}, "run_times": {"this_property": ["Our DFT code, r²SCAN DFPT permittivity and Born charges with their ground state (8 atoms, 75 k-points, further k-points of its own for the field's response): 56 s on 4 vCPUs (AMD EPYC).", "Our DFT code, RPA@r²SCAN dielectric matrix at one q-point with its ground state (8 atoms, 4 k-points, 894 empty bands, 150 eV screening cutoff): 24 s on 16 vCPUs (AMD EPYC).", "Our DFT code, DD-RSH-CAM single point (8 atoms, 75 k-points): 48 s on 16 vCPUs (AMD EPYC).", "Our DFT code, r²SCAN single point, 2 runs (8 atoms): 8 s (75 k-points) and 13 s (200 k-points) on 4 vCPUs (AMD EPYC).", "Our DFT code, r²SCAN single point with band energies, 3 runs (8 atoms): from 8 s (75 k-points, bands at 3 k-points) to 15 s (75 k-points, bands at 49 k-points) on 4 vCPUs (AMD EPYC), summing to 34 s.", "Our DFT code, HSE06 single point (8 atoms, 75 k-points): 34 s on 16 vCPUs (AMD EPYC).", "Our DFT code, r²SCAN DFPT Γ-point phonons, permittivity and Born charges with their ground state (8 atoms, 75 k-points, further k-points of its own for the field's response): 42 s on 16 vCPUs (AMD EPYC).", "pydefect, finite-size charge corrections, 14 runs: 2 to 3 s each on 4 vCPUs (AMD EPYC), summing to 37 s.", "Its runs, timed or not, include those on the perfect crystal, and the semilocal search for the defect's structures."]}}